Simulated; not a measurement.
{"formula": "HfTiB4", "space_group": "P6/mmm", "property": "Bader charges", "method": {"name": "r²SCAN, with Bader's analysis of the density", "program": "our DFT code", "known_error": "In our tests on over 100 crystals, our DFT code's and VASP's mean charges of an element differed by 0.01 e in the median, and by about 0.3 e at most, in perchlorates, where our DFT code's match a calculation with all the electrons."}, "notes": ["A Bader charge is not an oxidation state: in a salt it's usually smaller, and in an alloy it also counts how the atoms share the space.", "Our own script averages the atoms' charges, and gives any maximum of the density on a bond between two like atoms of a non-metal or metalloid to those atoms.", "Electrons between the atoms, as in an electride, count as an atom's unless the density has a maximum there.", "The values leave out spin–orbit coupling."], "values": {"mean_charges_e": {"Hf": 1.65, "Ti": 1.55, "B": -0.8}, "mean_basin_volumes_Å3": {"Hf": 11.4, "Ti": 8.4, "B": 8.9}}, "structure": {"cell": {"a": 3.084, "c": 6.704}, "sites": [["Hf", "1a", 0, 0, 0], ["Ti", "1b", 0, 0, 0.5], ["B", "4h", "1/3", "2/3", 0.2625]], "relaxed_in": "r²SCAN", "starting_structure": "a calculated one from the Materials Project"}, "ground_state": {"method": "r²SCAN", "program": "our DFT code", "energy_above_hull_meV_per_atom": 12, "magnetic_order": "none"}, "run_times": {"this_property": ["Our DFT code, r²SCAN single point with Bader charges (6 atoms, 2,048 k-points): 8 s on 4 vCPUs (AMD EPYC)."]}}